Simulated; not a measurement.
{"formula": "LiAlTeSe", "space_group": "Cc", "property": "effective masses", "method": {"name": "r²SCAN+rVV10 without spin–orbit coupling or phonons, as the bare bands' conductivity masses, averaged over each edge's carriers at 300 K", "program": "The DFT code and BoltzTraP2 26.3.1", "known_error": "In our tests against HSE06 with spin–orbit coupling, r²SCAN's mean masses were 8% off for the electrons of 12 semiconductors and 13% off for the holes of nine, which were mostly too light."}, "notes": ["A carrier's mass is the harmonic mean over directions.", "The distance to the next band is the least at one k-point, among the states within 0.1 eV of the edge.", "Spin–orbit coupling on its heavy atoms can change the masses markedly.", "Coordinates of k are in the reciprocal axes of the conventional cell.", "The remaining notes are on the crystal's structure and ground state.", "The gap in r²SCAN+rVV10 is typically 20 to 30% too narrow, by our tests.", "With spin–orbit coupling a gap in r²SCAN+rVV10 is usually too narrow, so it needn't be nearer the real one than the gap without."], "caution": "Some of these results are doubtful; see the notes after them.", "structure": {"cell": {"a": 8.622, "b": 8.643, "c": 6.965, "beta": 126.36}, "sites": [["Li", "4a", 0, 0.142, 0], ["Al", "4a", 0.0285, 0.3851, 0.4988], ["Te", "4a", 0.1539, 0.1313, 0.7495], ["Se", "4a", 0.1347, 0.3887, 0.2482]], "relaxed_in": "r²SCAN+rVV10", "starting_structure": "a calculated one, made by putting other elements into a structure from the Materials Project or the Crystallography Open Database and relaxing it with the learned potential PET-OMat"}, "values": {"electron_mass_mₑ": 0.4, "electron_masses_by_direction_mₑ": {"along b": 0.36, "along a": 0.36, "normal to the ab plane": 0.49}, "electron_density_of_states_mass_mₑ": 0.4, "effective_density_of_conduction_states_at_300_K_per_cm3": 6.2e+18, "conduction_bottom_at": "Γ", "distance_to_the_next_conduction_band_eV": 0.44, "hole_mass_mₑ": 1.2, "hole_masses_by_direction_mₑ": {"at 3° from c": 0.57, "along b": 1.8, "at 3° from the normal to the bc plane": 4.9}, "hole_density_of_states_mass_mₑ": 2.4, "effective_density_of_valence_states_at_300_K_per_cm3": 9.5e+19, "valence_top_at": "zone-boundary point k = (0, 1, 0)", "distance_to_the_next_valence_band_eV": 0.22}, "ground_state": {"method": "r²SCAN+rVV10", "program": "dft", "energy_above_hull_meV_per_atom": 11, "magnetic_order": "none"}, "notes_on_the_results": {"notes": ["HSE06 puts the valence top at Γ, so the holes' masses may differ from these."]}, "run_times": {"this_property": ["r²SCAN+rVV10 single point with band energies (8 atoms, 48 k-points, bands at 72 k-points): 33 s on 4 vCPUs (Intel Xeon).", "r²SCAN+rVV10 single point with band energies, 4 runs (8 atoms, 48 k-points): from 14 s (bands at 269 k-points) to 27 s (bands at 320 k-points) on 16 vCPUs, summing to 81 s.", "BoltzTraP2, band interpolation and Boltzmann transport (8 atoms, 5 bands, 598 irreducible k-points): 8 s on 4 vCPUs (AMD EPYC).", "Together these used 24 vCPU-minutes."]}}